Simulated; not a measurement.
{"formula": "La2YAg3", "space_group": "P4/mmm", "property": "Bader charges", "method": {"name": "r²SCAN, with Bader's analysis of the density", "program": "our DFT code", "known_error": "In our tests on over 100 crystals, our DFT code's and VASP's mean charges of an element differed by 0.01 e in the median, and by about 0.3 e at most, in perchlorates, where our DFT code's match a calculation with all the electrons."}, "notes": ["Sites are numbered by element in the order of the structure's list, and are given only where an element's atoms differ by 0.05 e or more.", "A Bader charge is not an oxidation state: in a salt it's usually smaller, and in an alloy it also counts how the atoms share the space.", "Our own script averages the atoms' charges, and gives any maximum of the density on a bond between two like atoms of a non-metal or metalloid to those atoms.", "Electrons between the atoms, as in an electride, count as an atom's unless the density has a maximum there."], "structure": {"cell": {"a": 3.739, "c": 11.324}, "sites": [["La", "2g", 0, 0, 0.3274], ["Y", "1a", 0, 0, 0], ["Ag", "1d", 0.5, 0.5, 0.5], ["Ag", "2h", 0.5, 0.5, 0.1466]], "relaxed_in": "r²SCAN", "starting_structure": "a calculated one from the Alexandria database"}, "values": {"mean_charges_e": {"La": 1.29, "Y": 1.61, "Ag": -1.4}, "charges_of_unlike_sites_e": {"Ag1": -1.32, "Ag2": -1.44}, "mean_basin_volumes_Å3": {"La": 25.0, "Y": 17.3, "Ag": 30.3}}, "ground_state": {"method": "r²SCAN", "program": "our DFT code", "energy_above_hull_meV_per_atom": 9, "magnetic_order": "none"}, "run_times": {"this_property": ["Our DFT code, r²SCAN single point with Bader charges (6 atoms, 588 k-points): 16 s on 4 vCPUs (AMD EPYC)."]}}